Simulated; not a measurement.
{"formula": "LaVAs3", "space_group": "Pbcm", "property": "Bader charges", "method": {"name": "r²SCAN, with Bader's analysis of the density", "program": "our DFT code", "known_error": "In our tests on over 100 crystals, our DFT code's and VASP's mean charges of an element differed by 0.01 e in the median, and by about 0.3 e at most, in perchlorates, where our DFT code's match a calculation with all the electrons."}, "notes": ["Sites are numbered by element in the order of the structure's list, and are given only where an element's atoms differ by 0.05 e or more.", "A Bader charge is not an oxidation state: in a salt it's usually smaller, and in an alloy it also counts how the atoms share the space.", "Our own script averages the atoms' charges, and gives any maximum of the density on a bond between two like atoms of a non-metal or metalloid to those atoms.", "Electrons between the atoms, as in an electride, count as an atom's unless the density has a maximum there.", "The remaining notes are on the crystal's structure and ground state.", "r²SCAN can give a metal moments that are too large, or that the real one lacks, and can choose the wrong order."], "caution": "The crystal's structure or ground state is in some doubt; see the notes after the results.", "structure": {"cell": {"a": 12.844, "b": 5.754, "c": 5.682}, "sites": [["La", "4d", 0.1888, 0.0034, 0.25], ["V", "4c", 0.5789, 0.25, 0], ["As", "4c", 0.999, 0.25, 0], ["As", "4d", 0.2931, 0.5093, 0.25], ["As", "4d", 0.4289, 0.1092, 0.25]], "relaxed_in": "r²SCAN", "starting_structure": "a calculated one from the Alexandria database"}, "values": {"mean_charges_e": {"La": 1.58, "V": 1.09, "As": -0.89}, "charges_of_unlike_sites_e": {"As1": -0.67, "As2": -1.17, "As3": -0.84}, "mean_basin_volumes_Å3": {"La": 21.5, "V": 10.6, "As": 24.3}}, "ground_state": {"method": "r²SCAN", "program": "our DFT code", "energy_above_hull_meV_per_atom": 70, "magnetic_order": "antiferromagnetic"}, "notes_on_the_results": {"notes": ["The remaining notes are on the crystal's structure and ground state.", "Against the structure on which the magnetic orders were first compared, the lowest one's relaxation strains the crystal by up to 3.7% and shifts atoms by up to 0.04 Å."]}, "run_times": {"this_property": ["Our DFT code, r²SCAN single point with Bader charges (20 atoms, 256 k-points, spin-polarised): 4.6 min on 16 vCPUs (Intel Xeon)."]}}